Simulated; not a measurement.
{"formula": "LaCoAuGe2", "space_group": "I-4m2", "property": "relaxed structure and formation energy", "method": {"name": "r²SCAN", "program": "our DFT code", "known_error": "On magnetic metals in our tests, it missed measured formation enthalpies by 0.08 eV per atom and volumes by 2% on average. Its competing phases and elements may have used any of our builds. Put on one zero, their energies agreed within 0.13 meV per atom in nine of ten, but about one magnetic run in fifty ended in another state."}, "notes": ["A learned potential took the relaxation's first steps, and DFT finished it. No distortion of lower symmetry was looked for, except any that an order of spins or orbitals brings, so the crystal may be unstable against one.", "The values with spin–orbit coupling rest on a further run, with no atom moved and the spins started along c. All the others leave it out. In our tests on six compounds, our DFT code and VASP differed by 0.01 eV per atom on average in the coupling's effect on the formation energy.", "The hull is built from a list of measured and predicted phases of these elements, in the same method. Most of those were relaxed by a learned potential and then loosely by DFT, which in a few left the potential's cell as it was.", "In our tests the cohesive energies of 22 transition metals missed by 0.4 eV per atom on average, and a compound carries its elements' errors in proportion.", "The states at the Fermi level are averaged over about 0.1 eV.", "The formation energy is relative to double hcp La, ferromagnetic fcc Co (lower in r²SCAN than its usual form), fcc Au and diamond Ge.", "Our list of phases has no other structure of this formula, so none was compared.", "r²SCAN puts the magnetic metals Cr, Fe and Co too low in energy beside many of their compounds, so one that has been made can seem unstable, most of all where that element is among its competing phases. In our tests, the formation energies of CoSb, Co₂P, Zr₂Co, HfCo₂, FeGe, FeSi and Cr₃Si lay about 0.1 to 0.2 eV per atom above measured ones, but those of Pt's alloys with Cr or Fe (CrPt₃, FePt, FePt₃ and Fe₃Pt) lay about as far below.", "r²SCAN can give a metal moments that are too large, or that the real one lacks, and can choose the wrong order."], "values": {"formation_energy_eV_per_atom": -0.569, "energy_above_hull_meV_per_atom": 59, "cohesive_energy_eV_per_atom": 4.54, "band_gap_eV": 0.0, "states_at_fermi_level_per_eV_per_atom": 0.3, "unenhanced_sommerfeld_coefficient_mJ_per_K2_per_mol_of_atoms": 0.71, "density_g_per_cm3": 9.3, "volume_Å3_per_atom": 19.29, "magnetic_order": "ferromagnetic", "kind_of_order_is_decided_in_this_method": true, "net_moment_μB_per_formula_unit": 1.71, "formation_energy_with_spin_orbit_eV_per_atom": -0.582, "band_gap_with_spin_orbit_eV": 0.0, "states_at_fermi_level_with_spin_orbit_per_eV_per_atom": 0.31, "dimensions_of_bonding": 3, "is_polar": false, "nearest_neighbours_Å": {"Ge–Ge": 2.53, "Au–Ge": 2.54, "Co–Ge": 2.54, "La–Ge": 3.28}, "neighbours": {"La": "8 Ge at 3.28 Å, 4 Co at 3.39 Å and 4 Au at 3.39 Å", "Co": "4 Ge at 2.54 Å, 4 Au at 3.03 Å and 4 La at 3.39 Å", "Au": "4 Ge at 2.54 Å, 4 Co at 3.03 Å and 4 La at 3.39 Å", "Ge": "1 Ge at 2.53 Å, 2 Co at 2.54 Å, 2 Au at 2.54 Å and 4 La at 3.28 Å"}, "lowest_mixture_of_other_formulas": [{"formula": "LaAuGe", "space_group": "P6_3mc", "share_of_atoms": 0.6, "formation_energy_eV_per_atom": -0.977, "structure_is_from": "the Materials Project"}, {"formula": "CoGe", "space_group": "Pnma", "share_of_atoms": 0.4, "formation_energy_eV_per_atom": -0.104, "structure_is_by_analogy": true}], "energy_above_that_mixture_meV_per_atom": 59}, "structure": {"cell": {"a": 4.285, "c": 10.505}, "sites": [["La", "2a", 0, 0, 0], ["Co", "2c", 0, 0.5, 0.25], ["Au", "2d", 0, 0.5, 0.75], ["Ge", "4e", 0, 0, 0.3793]], "relaxed_in": "r²SCAN", "before_relaxation": {"source": "a calculated one from the Open Quantum Materials Database", "space_group": "I-4m2", "cell": {"a": 4.263, "c": 10.519}, "sites": [["La", "2a", 0, 0, 0], ["Co", "2c", 0, 0.5, 0.25], ["Au", "2d", 0, 0.5, 0.75], ["Ge", "4e", 0, 0, 0.3774]]}}, "run_times": {"relaxation_and_ground_state": ["The learned potential PET-OMat, first guess at the structure, which DFT may not use (5 atoms): 11 s on 4 vCPUs (AMD EPYC).", "Our DFT code, r²SCAN single point, 9 runs: from 11 s (5 atoms, 400 k-points, light settings) to 58 s (5 atoms, 1,024 k-points, spin-polarised) on 4 vCPUs (Intel Xeon), summing to 4.3 min.", "Our DFT code, r²SCAN single point, 4 runs (spin-polarised): from 14 s (10 atoms, 256 k-points, light settings) to 58 s (20 atoms, 256 k-points) on 16 vCPUs (Intel Xeon), summing to 2.0 min.", "Our DFT code, r²SCAN relaxation (5 atoms, 400 k-points, spin-polarised, 5 steps): 37 s on 4 vCPUs (Intel Xeon).", "Our DFT code, r²SCAN relaxation, 2 runs (spin-polarised, 4 steps): 19 s (5 atoms, 864 k-points) and 99 s (20 atoms, 256 k-points) on 16 vCPUs.", "Our DFT code, r²SCAN single point with band energies (5 atoms, 1,024 k-points, bands at 199 k-points, spin-polarised): 17 s on 16 vCPUs (Intel Xeon).", "Our DFT code, r²SCAN single point with density of states (5 atoms, 243 k-points, 1,944-point k-mesh for the density of states, spin-polarised): 58 s on 4 vCPUs (Intel Xeon).", "Our DFT code, r²SCAN+SOC single point with density of states (5 atoms, 243 k-points, 1,944-point k-mesh for the density of states): 24 s on 16 vCPUs (Intel Xeon).", "Together these used 99 vCPU-minutes."]}}